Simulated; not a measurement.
{"formula": "Ag2Zn5", "space_group": "R-3m", "property": "Bader charges", "method": {"name": "r²SCAN, with Bader's analysis of the density", "program": "our DFT code", "known_error": "In our tests on over 100 crystals, our DFT code's and VASP's mean charges of an element differed by 0.01 e in the median, and by about 0.3 e at most, in perchlorates, where our DFT code's match a calculation with all the electrons."}, "notes": ["Sites are numbered by element in the order of the structure's list, and are given only where an element's atoms differ by 0.05 e or more.", "A Bader charge is not an oxidation state: in a salt it's usually smaller, and in an alloy it also counts how the atoms share the space.", "Our own script averages the atoms' charges, and gives any maximum of the density on a bond between two like atoms of a non-metal or metalloid to those atoms.", "Electrons between the atoms, as in an electride, count as an atom's unless the density has a maximum there."], "values": {"mean_charges_e": {"Ag": -0.26, "Zn": 0.1}, "charges_of_unlike_sites_e": {"Zn1": 0.12, "Zn2": 0.06, "Zn3": 0.14}, "mean_basin_volumes_Å3": {"Ag": 17.2, "Zn": 14.2}}, "structure": {"cell": {"a": 4.381, "c": 18.997}, "sites": [["Ag", "6c", 0, 0, 0.1368], ["Zn", "3a", 0, 0, 0], ["Zn", "6c", 0, 0, 0.2828], ["Zn", "6c", 0, 0, 0.4259]], "relaxed_in": "r²SCAN", "starting_structure": "a calculated one from the Alexandria database"}, "ground_state": {"method": "r²SCAN", "program": "our DFT code", "energy_above_hull_meV_per_atom": 70, "magnetic_order": "none"}, "notes_on_the_results": {"notes": ["The remaining notes are on the crystal's structure and ground state.", "Another structure of this formula, one from Alexandria in space group C2/m, lies 35 meV per atom below the crystal."]}, "run_times": {"this_property": ["Our DFT code, r²SCAN single point with Bader charges (7 atoms, 864 k-points): 19 s on 4 vCPUs (Intel Xeon)."]}}